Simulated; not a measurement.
{"formula": "RbNa2HgF8", "space_group": "P-1", "property": "magnetic ground state among collinear orders", "method": {"name": "r²SCAN", "program": "dft", "known_error": "On insulators without a U in our tests, it told rightly whether a magnet has a net moment or is an antiferromagnet in 124 of 135, missed measured ordered moments by 0.4 μB on average, and gave an order to 9 of 22 that really have none. Its competing phases and elements may have used any of our builds. Put on one zero, their energies agreed within 0.13 meV per atom in nine of ten, but about one magnetic run in fifty ended in another state."}, "notes": ["The moments are spins alone, and a site's is that within a sphere whose radius is about 0.4 of its atom's shortest bond.", "A label such as F1 counts that element's sites, in the structure's order.", "The values with spin–orbit coupling rest on a further run, with no atom moved and the spins started along c. All the others leave it out.", "The gap of a halide in r²SCAN is typically 25 to 35% too narrow, by our tests."], "caution": "Some of these results are doubtful; see the notes after them.", "structure": {"cell": {"a": 5.101, "b": 4.933, "c": 7.879, "alpha": 90.24, "beta": 90.19, "gamma": 91.41}, "sites": [["Rb", "1a", 0, 0, 0], ["Na", "2i", 0.4989, 0.4996, 0.7236], ["Hg", "1b", 0, 0, 0.5], ["F", "2i", 0.2271, 0.8506, 0.3042], ["F", "2i", 0.2496, 0.3397, 0.4988], ["F", "2i", 0.2315, 0.856, 0.6956], ["F", "2i", 0.3095, 0.4825, 0.9998]], "relaxed_in": "r²SCAN", "starting_structure": "a calculated one from the Alexandria database"}, "values": {"magnetic_order": "antiferromagnetic", "kind_of_order_is_decided_in_this_method": true, "net_moment_μB_per_formula_unit": 0.0, "site_moments_μB": {"Hg": [0.59, -0.59], "F1": [0.23, -0.23], "F2": [0.23, -0.23], "F3": [0.23, -0.23], "F4": [0.48, -0.48]}, "with_spin_orbit": {"sizes_of_spin_moments_μB": {"Hg": 0.59, "F": {"from": 0.22, "to": 0.48}}}, "without_it_on_the_same_k_points": {"sizes_of_spin_moments_μB": {"Hg": 0.59, "F": {"from": 0.23, "to": 0.48}}}, "list_of_orders": [{"order": "the ground state's order (spins opposed in none of the Hg–Hg pairs at 4.91 Å, all at 5.13 Å and all at 7.87 Å)", "energy_meV_per_magnetic_atom": -4.5}, {"order": "parallel spins", "energy_meV_per_magnetic_atom": 0}, {"order": "spins opposed in all of the Hg–Hg pairs at 4.91 Å, none at 5.13 Å and all at 7.87 Å", "energy_meV_per_magnetic_atom": 0.9}, {"order": "spins opposed in all of the Hg–Hg pairs at 4.91 Å, all at 5.13 Å and none at 7.87 Å", "energy_meV_per_magnetic_atom": 2.2}]}, "ground_state": {"method": "r²SCAN", "program": "dft", "energy_above_hull_meV_per_atom": 35}, "notes_on_the_results": {"notes": ["By their coarse meshes of k-points, the list's energies can be several meV off.", "The crystal's structure is within 0.1 Å of space group P2/m.", "Spins are parallel out to 4.93 Å, and opposed in all of the Hg–Hg pairs at 5.10 Å and in all at 7.01 Å. The spins form alternating (1 0 −1) layers, 4.3 Å apart.", "This is the lowest state found from nine collinear starts. The list's distances and energies, per Hg, are from rougher runs with fewer k-points, on the structure relaxed from parallel spins. With the two compared states relaxed and with the full k-points, this state lies 5.0 meV per Hg below parallel spins. The list leaves out further states, from +609 up."]}}